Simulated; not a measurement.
{"formula": "MgFe2RuC", "space_group": "P4/mmm", "property": "altermagnetism and spin splitting", "method": {"name": "r²SCAN", "program": "dft", "known_error": "Its classing of a given order agreed with a second analysis for all 137 antiferromagnets in our tests, so it is as sure as the calculated order and structure."}, "notes": ["In the calculated order, spins are opposed in half of the Fe–Fe pairs at 2.75 Å and in all at 3.89 Å. The real crystal's pattern can be another.", "The remaining notes are on the crystal's structure and ground state.", "r²SCAN puts the magnetic metals Cr, Fe and Co too low in energy beside many of their compounds, so one that has been made can seem unstable, most of all where that element is among its competing phases.", "r²SCAN can give a metal moments that are too large, or that the real one lacks, and can choose the wrong order."], "caution": "The crystal's structure or ground state is in some doubt; see the notes after the results.", "values": {"is_altermagnet": false, "largest_spin_moment_within_a_sphere_μB": 2.37, "best_other_order_less_best_altermagnet_meV_per_magnetic_atom": -179}, "structure": {"cell": {"a": 3.889, "c": 4.05}, "sites": [["Mg", "1a", 0, 0, 0], ["Fe", "2e", 0, 0.5, 0.5], ["Ru", "1c", 0.5, 0.5, 0], ["C", "1d", 0.5, 0.5, 0.5]], "relaxed_in": "r²SCAN", "starting_structure": "a calculated one from the Alexandria database"}, "ground_state": {"method": "r²SCAN", "program": "dft", "energy_above_hull_meV_per_atom": 116, "magnetic_order": "antiferromagnetic"}, "notes_on_the_results": {"notes": ["It isn't an altermagnet, since a translation takes one spin's atoms to the other's, which makes the two spins' bands the same at every k-point. Of the orders that were searched, the best altermagnet lies 179 meV per Fe higher. That compares the best order of each sort on the structure and k-points of the search's rougher runs, and so leaves out what each gains by relaxing.", "The remaining notes are on the crystal's structure and ground state.", "In its magnetic order, a distortion strains the crystal by up to 1.3%, which is averaged out in the structure that is given."]}}